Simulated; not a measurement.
{"formula": "CaSc2I6", "space_group": "P-1", "property": "refractive index and optical absorption", "method": {"name": "r²SCAN+rVV10 by independent particles, moved to HSE06's gap, without excitons, local fields, phonons or spin–orbit coupling", "program": "dft", "known_error": "We have no test on magnets, and in our tests on 54 other crystals with direct gaps over 1.2 eV, it missed the refractive index measured below the gap by 3% on average."}, "notes": ["In a magnet one shift for all transitions is crude, and those within an ion's own shell, which colour many such crystals, are missing. Local fields would lower the index and the absorption most for light polarised perpendicular to its layers. In our tests on four layered semiconductors, that index less the one within the layers was 0.2 to 0.6 too high, so a large birefringence may be half the real one, and a small one many times too small or of the wrong sign. If p, d or f levels of I form a band edge, spin–orbit coupling mixes them, which can brighten a weak or forbidden transition, though not one that parity forbids, and can shrink the spread between polarisations.", "The onsets share the error of HSE06's gap. We have no test on such magnets, and in our tests on 44 magnetic insulators of 3d metals HSE06 missed the measured gap by 0.7 eV on average.", "The remaining notes are on the crystal's structure and ground state.", "Without a U, the gap in r²SCAN+rVV10 of a compound with moments on an open d shell can be several times too narrow.", "r²SCAN+rVV10 can choose the wrong magnetic order, or give one to a crystal that really has none."], "caution": "The crystal's structure or ground state is in some doubt; see the notes after the results.", "values": {"refractive_index_at_long_wavelengths": 2.54, "electronic_permittivity": 6.47, "refractive_index_at_589_nm": 2.47, "refractive_index_at_589_nm_by_polarisation": {"at 20° from b": 2.15, "at 38° from a": 2.24, "at 54° from c": 3.0}, "birefringence_at_long_wavelengths": 0.755, "birefringence_at_589_nm": 0.847, "abbe_number": null, "onset_of_direct_absorption_at_1_per_μm_eV": 1.01, "onset_above_band_gap_eV": 0.04, "onset_of_direct_absorption_at_10_per_μm_eV": 1.14, "direct_absorption_at_589_nm_per_μm": 15, "efficiency_of_an_ideal_solar_cell_0.5_μm_thick_by_direct_absorption_percent": 29.0}, "structure": {"cell": {"a": 8.209, "b": 8.37, "c": 10.881, "alpha": 111.14, "beta": 99.86, "gamma": 105.04}, "sites": [["Ca", "2i", 0.0028, 0.2553, 0.0054], ["Sc", "2i", 0.3637, 0.2392, 0.3568], ["Sc", "2i", 0.3754, 0.7794, 0.3721], ["I", "2i", 0.0745, 0.9152, 0.3161], ["I", "2i", 0.0905, 0.4254, 0.322], ["I", "2i", 0.2945, 0.0937, 0.0447], ["I", "2i", 0.2959, 0.5987, 0.0471], ["I", "2i", 0.3643, 0.9266, 0.6542], ["I", "2i", 0.3807, 0.4265, 0.6434]], "relaxed_in": "r²SCAN+rVV10", "starting_structure": "a calculated one from the Alexandria database"}, "ground_state": {"method": "r²SCAN+rVV10", "program": "dft", "energy_above_hull_meV_per_atom": 12, "magnetic_order": "antiferromagnetic"}, "notes_on_the_results": {"notes": ["Every transition is moved up by 0.43 eV, which makes the least direct gap 1.01 eV, as in HSE06. The band gap in HSE06 is 0.97 eV, and without phonons nothing is absorbed between the two.", "The transition across r²SCAN+rVV10's least direct gap is weak: its Kane energy 2|p|²/m is 0.01 eV, as a mean over polarisations. No transition at that point up to 3.0 eV higher has a mean Kane energy of 1 eV.", "Some polarisation reaches 1 per μm at 1.01 eV, and at 2.40 eV all of them do, a spread of 1.39 eV. The first polarisation lies at 41° from c and the last at 43° from a, 88° apart.", "Up to 8 eV, the mean ε₂, smoothed by 0.1 eV, has peaks of 6.7 at 1.2 eV, 3.7 at 2.2 eV and 6.1 at 6.2 eV.", "Light of 589 nm lies above the direct gap, so the index there is the real part of a complex one, which we haven't tested and which can change fast with the wavelength. The mean index doesn't rise from 656 nm to 486, where it is 2.55 and 1.56, so it has no Abbe number.", "Sunlight (AM1.5G) offers 50.0 mA/cm² above the band gap of 0.97 eV, of which a film 500 nm thick on a mirror, with no reflection at its front, absorbs 46.5. With only the radiative loss of a perfect absorber with that gap, a film's efficiency would be 29.0%.", "The remaining notes are on the crystal's structure and ground state.", "The crystal's relaxation began in space group C2/m with 9 atoms in the primitive cell, and didn't keep that symmetry.", "The pattern of the opposed spins is in doubt, since the order that was lowest in rougher runs seems to lack a change of structure by which the ground state gained.", "Against the structure on which the magnetic orders were first compared, the lowest one's relaxation strains the crystal by up to 1.8% and shifts atoms by up to 0.28 Å."]}, "run_times": {"this_property": ["HSE06 single point with band energies (36 atoms, 4 k-points, bands at 3 k-points, spin-polarised): 3.3 min on 32 vCPUs (Intel Xeon).", "r²SCAN+rVV10 single point with independent-particle optics (36 atoms, 96 k-points, 545 bands, k·p interpolation between the k-points, spin-polarised): 18 min on 32 vCPUs (Intel Xeon).", "r²SCAN+rVV10 single point with independent-particle optics (36 atoms, 96 k-points, 1 k-point for the optics, 120 empty bands, spin-polarised): 6.4 min on 32 vCPUs (Intel Xeon).", "Together these used 15 vCPU-hours."]}}